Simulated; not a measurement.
{"formula": "ZrPt2Ag", "space_group": "P4/mmm", "property": "orbital make-up of the electronic states", "method": {"name": "r²SCAN, with Löwdin's projections of the states", "program": "our DFT code", "known_error": "In our tests on 61 crystals, our DFT code and VASP agreed within 0.05 eV on a centre and 1 point on a share nine times in ten, but another choice of orbitals often changes a share by 10 to 60% of itself, and typically moves a centre by 0.1 eV, or by 0.3 for an early metal's d and 0.7 for a metal's p."}, "notes": ["Our DFT code projects the states on free atoms' orbitals, made orthogonal by Löwdin's method, and our own script averages over energy, so counts and shares are approximate.", "A shell's centre is the mean energy of the middle 80% of its filled states, over all its element's atoms, and its marks are the means around their 10% and 90% points. Its count includes its share of the bonds, so a formally empty shell has one too.", "Energies are from the Fermi level, and states are counted down to −12 eV, or −17 for Zr 4d. A shell may have gaps between its marks, so its centre is a mean and needn't be a level. Weight in a distant band can pull a mark far out, and the centre too.", "Densities of states are of both spins, and are converged to about 5%, except beside narrow peaks and in dips. Those at the Fermi level are averaged over about 0.1 eV, so beside a steep edge they take in its tail.", "These states are calculated without spin–orbit coupling, which would split Pt 5d."], "caution": "Some of these results are doubtful; see the notes after them.", "values": {"filled_shells": {"Zr 4d": {"electrons_per_atom": 2.9, "centre_eV": -3.55, "lower_mark_eV": -6.1, "upper_mark_eV": -1.0}, "Pt 5d": {"electrons_per_atom": 9.0, "centre_eV": -3.56, "lower_mark_eV": -5.7, "upper_mark_eV": -1.9}, "Ag 4d": {"electrons_per_atom": 9.8, "centre_eV": -5.15, "lower_mark_eV": -6.3, "upper_mark_eV": -2.9}}, "states_at_the_fermi_level_per_eV_per_atom": 0.27, "mean_states_per_eV_per_atom_in_ranges_from_the_fermi_level": {"−1.5 to 0 eV": 0.3, "−0.3 to 0 eV": 0.27, "0 to 0.3 eV": 0.28, "0 to 1.5 eV": 0.64}, "shares_at_the_fermi_level_percent": {"Zr 4d": 36, "Pt 5d": 22, "Ag 4d": 2, "the rest": 40}, "states_at_the_fermi_level_per_eV_per_atom_of_its_element": {"Zr 4d": 0.39, "Pt 5d": 0.12, "Ag 4d": 0.018}}, "structure": {"cell": {"a": 3.466, "c": 5.733}, "sites": [["Zr", "1a", 0, 0, 0], ["Pt", "2h", 0.5, 0.5, 0.2511], ["Ag", "1b", 0, 0, 0.5]], "relaxed_in": "r²SCAN", "starting_structure": "a calculated one from the Alexandria database"}, "ground_state": {"method": "r²SCAN", "program": "our DFT code", "energy_above_hull_meV_per_atom": 75, "magnetic_order": "none"}, "notes_on_the_results": {"notes": ["Within 1.5 eV of the Fermi level the density of states, per eV and atom and averaged over about 0.1 eV, is highest (1.14) at +1.25 eV. Within 1.5 eV of the Fermi level it is lowest (0.20) at −0.55 eV.", "The rest of the states lies in shells that aren't named, such as most elements' outer s, or in no orbital, as between the atoms. At the Fermi level it is so large that the named shells are a poor description. Most metals' empty p shells aren't projected on, so their neighbours' counts and shares take in part of that weight."]}, "run_times": {"this_property": ["Our DFT code, r²SCAN single point with density of states (4 atoms, 600 k-points, 4,332-point k-mesh for the density of states): 42 s on 4 vCPUs (Intel Xeon)."]}}